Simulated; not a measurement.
{"formula": "Fe2ScO2(BO3)", "space_group": "Pbam", "property": "relaxed structure and formation energy", "method": {"name": "r²SCAN+U (U = 2.5 eV on Fe)", "program": "dft", "known_error": "On oxides and halides with a U in our tests, it missed measured formation enthalpies by 0.03 eV per atom and volumes by 1% on average. Its competing phases and elements may have used any of our builds. Put on one zero, their energies agreed within 0.13 meV per atom in nine of ten, but about one magnetic run in fifty ended in another state."}, "notes": ["A learned potential took the relaxation's first steps, and DFT finished it. No distortion of lower symmetry was looked for, except any that an order of spins or orbitals brings, so the crystal may be unstable against one.", "The hull is built from a list of measured and predicted phases of these elements, in the same method. Most of those were relaxed by a learned potential and then loosely by DFT, which in a few left the potential's cell as it was.", "The energies of the metals with a U, and of O₂, F₂ and Cl₂, each have a shift that is fitted to measured formation enthalpies.", "A label such as Fe1 counts that element's sites, in the structure's order.", "Our list of phases has no other structure of this formula, so none was compared.", "The relaxed crystal is itself among the listed phases, one from the Materials Project.", "In our tests on oxides, the gap in r²SCAN with a U missed measured ones by 0.5 eV on average, and was about as often too wide as too narrow.", "r²SCAN+U can choose the wrong magnetic order, or give one to a crystal that really has none."], "caution": "Some of these results are doubtful; see the notes after them.", "structure": {"cell": {"a": 9.57, "b": 12.503, "c": 3.162}, "sites": [["Fe", "2a", 0, 0, 0], ["Fe", "2d", 0, 0.5, 0.5], ["Fe", "4g", 0.001, 0.2772, 0], ["Sc", "4h", 0.2423, 0.116, 0.5], ["B", "4h", 0.23, 0.8631, 0.5], ["O", "4g", 0.1047, 0.1415, 0], ["O", "4g", 0.114, 0.5828, 0], ["O", "4h", 0.1257, 0.3618, 0.5], ["O", "4h", 0.1577, 0.7676, 0.5], ["O", "4h", 0.1567, 0.9583, 0.5]], "relaxed_in": "r²SCAN+U (U = 2.5 eV on Fe)", "before_relaxation": {"source": "a calculated one from the Materials Project", "space_group": "Pbam", "cell": {"a": 9.655, "b": 12.716, "c": 3.178}, "sites": [["Fe", "2a", 0, 0, 0], ["Fe", "2d", 0, 0.5, 0.5], ["Fe", "4g", 0.0054, 0.2803, 0], ["Sc", "4h", 0.2438, 0.115, 0.5], ["B", "4h", 0.224, 0.8617, 0.5], ["O", "4g", 0.1109, 0.1402, 0], ["O", "4g", 0.1128, 0.5784, 0], ["O", "4h", 0.131, 0.3589, 0.5], ["O", "4h", 0.1503, 0.7668, 0.5], ["O", "4h", 0.1537, 0.9568, 0.5]]}}, "values": {"formation_energy_eV_per_atom": -2.533, "energy_above_hull_meV_per_atom": 0, "band_gap_eV": 2.24, "gap_is_direct": true, "least_direct_gap_eV": 2.24, "density_g_per_cm3": 4.34, "volume_Å3_per_atom": 10.51, "magnetic_order": "ferrimagnetic", "kind_of_order_is_decided_in_this_method": false, "net_moment_μB_per_formula_unit": 4.0, "dimensions_of_bonding": 3, "is_polar": false, "nearest_neighbours_Å": {"B–O": 1.38, "Fe–O": 1.97, "Sc–O": 2.08}, "neighbours": {"Fe1 and Fe3": "6 O at 1.97 to 2.26 Å [FeO₆ octahedron, uneven bonds, angles 82 to 98°]", "Fe2": "6 O (2 at 2.11 and 4 at 2.18 Å) and 2 Sc at 2.86 Å [FeO₆ octahedron, angles 84 to 96°]", "Sc": "6 O at 2.08 to 2.14 Å and 1 Fe at 2.86 Å [ScO₆ octahedron, angles 83 to 99°]", "B": "3 O at 1.38 Å", "O1": "2 Fe at 1.97 and 2.03 Å and 2 Sc at 2.08 Å", "O2": "3 Fe (1 at 2.07 and 2 at 2.18 Å) and 2 Sc at 2.14 Å", "O3": "1 B at 1.38 Å and 3 Fe (1 at 2.11 and 2 at 2.25 Å)", "O4 and O5": "1 B at 1.38 Å, 1 Sc at 2.12 to 2.13 Å and 2 Fe at 2.24 to 2.26 Å"}, "shortest_distances_of_other_pairs_Å": {"Fe–Fe": 3.16, "Sc–Sc": 3.16}, "lowest_mixture_of_other_formulas": [{"formula": "Fe3O2(BO3)", "space_group": "Pbam", "share_of_atoms": 0.571, "formation_energy_eV_per_atom": -1.913, "structure_is_from": "the Materials Project"}, {"formula": "ScBO3", "space_group": "R-3c", "share_of_atoms": 0.238, "formation_energy_eV_per_atom": -3.361, "structure_is_from": "the Materials Project"}, {"formula": "Sc2O3", "space_group": "Ia-3", "share_of_atoms": 0.159, "formation_energy_eV_per_atom": -3.946, "structure_is_from": "the Materials Project"}, {"formula": "Fe", "share_of_atoms": 0.032}], "energy_above_that_mixture_meV_per_atom": -13}, "notes_on_the_results": {"notes": ["Through its 6 O, Fe1 shares edges with 2 Fe and 4 Sc, and corners with 2 Fe (Fe–O–Fe 120°) and 4 B. Through its 6 O, Fe2 shares edges with 6 Fe and 2 Sc, and corners with 4 Sc and 2 B. Through its 6 O, Fe3 shares edges with 4 Fe and 2 Sc, and corners with 1 Fe (Fe–O–Fe 120°), 2 Sc and 4 B. Through its 6 O, Sc shares edges with 5 Fe and 2 Sc, and corners with 4 Fe and 2 B. Through its 3 O, B shares corners with 7 Fe and 2 Sc.", "The formation energy is relative to Fe's fitted energy, hcp Sc (ferromagnetic in r²SCAN, unlike the real metal; the moments lower that metal by about 40 meV per Sc atom), α-rhombohedral B and O₂'s fitted energy.", "The lowest calculated mixture of competing phases rests on the fitted energy of Fe, with which that metal's compounds are usually off by 0.1 eV for each of its atoms, and seldom by over 0.3. Alloys and other metal-rich compounds of Fe are left out in r²SCAN+U, and one of them might lower the mixture.", "The magnetic order is undecided, since the lowest states are too close to rank with confidence.", "Occupations of the d shells' natural orbitals, out of 1 for each spin, with U = 2.5 eV on Fe: Fe1, majority 1.00 × 4, 0.99 and minority 0.99, 0.14, 0.07, 0.04 × 2; Fe2, majority 1.00 × 2, 0.99 × 3 and minority 0.94, 0.13, 0.10, 0.03 × 2; Fe3, majority 1.00 × 4, 0.99 and minority 0.99, 0.14, 0.06, 0.04 × 2.", "The electrons with a U may settle in several states, and this is the lowest that a search found in this cell.", "The band gap is direct, at the zone-boundary point k = (0, 0, 0.5). Both edges of the gap belong to the minority spin. Here k is in the reciprocal axes of the conventional cell."]}, "run_times": {"relaxation_and_ground_state": ["The learned potential PET-OMat, first guess at the structure, which DFT may not use (36 atoms): 13 s on 4 vCPUs (AMD EPYC).", "r²SCAN+U single point, 15 runs (36 atoms): from 15 s (24 k-points, light settings) to 60 s (24 k-points, spin-polarised) on 4 vCPUs (AMD EPYC), summing to 9.9 min.", "r²SCAN+U single point, 45 runs (spin-polarised): from 9 s (36 atoms, 24 k-points, light settings) to 36 s (36 atoms, 108 k-points) on 16 vCPUs (AMD EPYC), summing to 14 min.", "r²SCAN+U search for the lowest filling of the orbitals, 2 runs (36 atoms, 10 k-points, spin-polarised, light settings): 54 s to 16 min each on 4 vCPUs (AMD EPYC).", "r²SCAN+U relaxation, 3 runs (36 atoms, 24 k-points, spin-polarised, 5 steps): 20 to 39 s each on 16 vCPUs (AMD EPYC), summing to 89 s.", "r²SCAN+U single point with band energies, 3 runs (36 atoms, 108 k-points, spin-polarised): from 36 s (bands at 7 k-points) to 49 s (bands at 72 k-points) on 16 vCPUs (AMD EPYC), summing to 2.0 min.", "Together these used 6.6 vCPU-hours."]}}